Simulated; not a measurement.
{"material": "amorphous Ta₇₀Y₁₇Ti₈Si₅ oxide", "family": "amorphous high-κ oxides", "design": {"base": "Ta", "second": "Y", "second_percent": 17, "third": "Si", "third_percent": 5, "fourth": "Ti", "fourth_percent": 8, "nitrogen": 0}, "nominal_atomic_percent": {"O": 69.37, "Si": 1.53, "Ta": 21.44, "Ti": 2.45, "Y": 5.21}, "method": "One cell of this glass, which learned potentials quenched from the melt and DFT then relaxed. One cell's values scatter about the glass's. Springs kept the hot anions from pairing. So fast a quench leaves more disorder than a real glass has, and the composition may really crystallise or unmix. VASP then calculated the cells in r²SCAN+rVV10 at one k-point, without spin. A cell counts as relaxed if no force is over 0.15 eV/Å. A learned potential proposes how the ions follow a strain or a field, and directions in which it slides are pinned. That can leave one cell's modulus a fifth too high. The moduli are Voigt's averages, an upper bound. Neighbours are counted within 1.32 times the cation's usual distance to its three nearest anions, and their means are over the cations. The mean bond length averages each kind of bond's median. The formation energy is from the elements' crystals and molecules, whose runs had their own cutoff and k-meshes, with no correction. The electrons' responses are plain r²SCAN's. The spectrum is of independent electrons on a finer mesh, with the empty bands raised by HSE06's shift. Tauc's line is fitted where α is 30,000 to 200,000 per cm, and no gap is given where it ends well below the cells' lowest transitions. The index is at 633 nm, from ε∞ in a finite field, with that spectrum's dispersion.", "check_against_measurements": {"summary": "Against measurements on dense films and bulk glasses of oxides and oxynitrides, this method's mean error, and its root-mean-square error in a change, were: density 1% low and 5% (45 cases); Young's modulus 18% low and 21% (29 cases); index 1% high and 3% (34 cases); dielectric constant κ 3% low and 37% (76 cases); Tauc gap 13% low and 23% (31 cases, and 1 with no value). Over amorphous materials of all sorts, they were 1% high and 2% for 50 bond lengths, and 1% high and 13% for 53 coordination numbers. No formation energy or thermal conductivity was compared.", "properties": {"density": {"bar": "met", "least_change_taken_as_resolved": "12%"}, "Young's modulus": {"bar": "missed, with an error in a change of 21% (23% among films), against a bar of 11% and 64% for predicting no change", "least_change_taken_as_resolved": "26%"}, "refractive index": {"bar": "missed, with an error in a change of 4.1% among films, against a bar of 3.5% and 19% for predicting no change", "least_change_taken_as_resolved": "7%"}, "dielectric constant κ": {"bar": "missed, with an error in a change of 37% (45% among films), against a bar of 15% and 90% for predicting no change", "least_change_taken_as_resolved": "57%"}, "Tauc gap": {"bar": "missed, with an error in a change of 23%, against a bar of 9% and 39% for predicting no change", "least_change_taken_as_resolved": "26%"}, "mean bond length": {"bar": "missed, with an error in a change of 2.7% among films, against a bar of 2% and 22% for predicting no change", "least_change_taken_as_resolved": "4%"}, "mean coordination number": {"bar": "missed, with an error in a change of 13% (15% among films), against a bar of 10% and 69% for predicting no change", "least_change_taken_as_resolved": "17%"}}}, "atoms_in_the_cell": {"O": 68, "Si": 2, "Ta": 21, "Ti": 2, "Y": 5}, "density_g_per_cm3": 7.021, "youngs_modulus_gpa": 108.767, "mean_coordination": 5.867, "mean_bond_length_angstrom": 2.027, "formation_energy_ev_per_atom": -3.167, "bulk_modulus_gpa": 85.895, "shear_modulus_gpa": 42.192, "failures": [], "structure_from_the_learned_potential": {"cubic_cell_side_angstrom": 10.962, "positions_angstrom": {"O": [[10.465, 7.721, 8.855], [8.35, 6.204, 0.243], [9.393, 8.671, 0.749], [5.5, 5.618, 1.441], [6.179, 1.492, 9.999], [5.281, 2.18, 7.386], [0.745, 4.833, 6.998], [2.771, 2.956, 6.444], [10.7, 10.286, 9.082], [9.429, 4.936, 2.309], [7.35, 3.355, 6.388], [3.031, 8.968, 9.234], [10.598, 7.467, 6.352], [9.572, 7.721, 3.464], [2.91, 8.103, 0.685], [8.152, 3.564, 0.062], [7.399, 9.771, 2.624], [0.08, 6.426, 0.993], [5.295, 1.326, 4.728], [3.321, 9.892, 4.21], [3.552, 0.005, 7.425], [1.245, 3.63, 4.561], [3.518, 1.702, 9.651], [10.001, 1.743, 10.646], [1.543, 9.37, 7.215], [6.442, 10.932, 7.09], [4.191, 8.572, 6.838], [7.949, 1.204, 1.378], [1.083, 1.555, 8.162], [5.389, 9.949, 9.196], [4.01, 10.479, 0.723], [6.141, 5.797, 7.252], [8.416, 10.595, 10.449], [1.281, 0.089, 0.384], [7.775, 7.16, 5.624], [3.492, 3.151, 1.288], [1.297, 8.186, 2.68], [8.355, 2.371, 8.583], [8.702, 9.191, 7.785], [8.154, 1.148, 5.025], [2.476, 1.39, 3.151], [10.051, 10.797, 2.818], [2.396, 5.312, 10.871], [6.401, 5.054, 4.121], [8.779, 5.028, 7.556], [4.492, 7.561, 3.039], [7.49, 7.942, 9.59], [5.991, 8.775, 4.984], [1.263, 2.875, 10.351], [10.005, 0.127, 6.644], [7.44, 7.194, 2.347], [3.269, 5.89, 7.687], [5.979, 8.608, 0.722], [3.87, 3.962, 3.937], [2.24, 7.543, 5.166], [9.988, 2.893, 6.627], [0.726, 3.717, 2.095], [10.681, 5.137, 9.449], [5.128, 6.94, 9.945], [0.917, 1.179, 5.401], [4.416, 6.274, 5.085], [10.037, 2.307, 3.885], [0.402, 5.88, 4.199], [2.762, 5.594, 2.59], [4.524, 4.177, 9.493], [0.127, 9.591, 5.021], [9.008, 4.814, 4.952], [8.641, 9.725, 4.918]], "Si": [[8.669, 3.353, 7.387], [3.068, 9.413, 7.707]], "Ta": [[9.089, 8.889, 9.724], [10.355, 4.159, 3.803], [6.571, 1.477, 5.987], [9.942, 0.483, 4.738], [10.604, 9.367, 7.094], [0.478, 7.774, 4.355], [6.57, 6.872, 0.437], [7.962, 1.867, 10.486], [7.305, 5.351, 5.721], [4.397, 9.052, 10.642], [0.523, 0.903, 9.904], [7.729, 8.444, 4.047], [1.931, 6.594, 1.202], [8.695, 10.464, 1.551], [10.466, 5.964, 7.871], [4.932, 0.917, 8.687], [4.742, 5.627, 3.227], [3.067, 3.44, 10.483], [4.102, 8.258, 4.803], [0.951, 2.607, 6.637], [2.377, 3.222, 2.912]], "Ti": [[9.259, 6.767, 1.763], [4.745, 5.701, 8.524]], "Y": [[2.35, 10.179, 2.08], [3.252, 0.912, 5.303], [2.548, 5.249, 5.699], [6.563, 8.771, 7.453], [10.331, 4.064, 0.305]]}}, "structure_relaxed_by_dft": {"cubic_cell_side_angstrom": 10.906, "positions_angstrom": {"O": [[10.408, 7.697, 8.805], [8.338, 6.173, 0.24], [9.343, 8.659, 0.761], [5.487, 5.566, 1.41], [6.107, 1.524, 9.917], [5.215, 2.186, 7.279], [0.731, 4.787, 6.938], [2.771, 2.947, 6.434], [10.618, 10.241, 9.067], [9.369, 4.928, 2.306], [7.299, 3.338, 6.354], [3.001, 8.943, 9.216], [10.524, 7.421, 6.308], [9.538, 7.667, 3.47], [2.924, 8.081, 0.693], [8.077, 3.588, 0.04], [7.356, 9.753, 2.641], [0.092, 6.394, 0.976], [5.278, 1.285, 4.615], [3.287, 9.832, 4.211], [3.504, 10.894, 7.358], [1.255, 3.568, 4.534], [3.45, 1.67, 9.56], [9.927, 1.711, 10.67], [1.512, 9.278, 7.185], [6.372, 10.876, 7.034], [4.168, 8.489, 6.823], [7.84, 1.235, 1.399], [1.03, 1.546, 8.109], [5.369, 9.906, 9.136], [4.018, 10.474, 0.742], [6.109, 5.79, 7.245], [8.311, 10.56, 10.394], [1.281, 0.092, 0.408], [7.714, 7.147, 5.625], [3.49, 3.113, 1.251], [1.301, 8.111, 2.672], [8.348, 2.327, 8.539], [8.629, 9.159, 7.754], [8.122, 1.14, 4.993], [2.467, 1.364, 3.115], [10.026, 10.756, 2.795], [2.422, 5.295, 10.819], [6.409, 4.986, 4.072], [8.728, 4.995, 7.532], [4.445, 7.498, 3.003], [7.449, 7.884, 9.557], [5.961, 8.752, 4.952], [1.231, 2.878, 10.298], [9.955, 0.154, 6.633], [7.409, 7.169, 2.341], [3.228, 5.855, 7.671], [5.966, 8.58, 0.745], [3.875, 3.901, 3.926], [2.247, 7.485, 5.165], [9.923, 2.88, 6.534], [0.71, 3.707, 2.086], [10.644, 5.108, 9.399], [5.086, 6.923, 9.906], [0.927, 1.143, 5.353], [4.454, 6.224, 5.064], [9.981, 2.295, 3.852], [0.437, 5.823, 4.205], [2.753, 5.517, 2.585], [4.55, 4.131, 9.434], [0.145, 9.548, 4.996], [8.965, 4.823, 4.938], [8.627, 9.678, 4.91]], "Si": [[8.625, 3.322, 7.344], [3.037, 9.341, 7.673]], "Ta": [[9.041, 8.872, 9.696], [10.322, 4.146, 3.789], [6.521, 1.466, 5.906], [9.922, 0.492, 4.713], [10.522, 9.33, 7.074], [0.485, 7.727, 4.367], [6.55, 6.845, 0.419], [7.881, 1.873, 10.448], [7.261, 5.324, 5.696], [4.392, 9.04, 10.601], [0.527, 0.937, 9.888], [7.703, 8.401, 4.029], [1.94, 6.576, 1.215], [8.637, 10.454, 1.553], [10.417, 5.939, 7.825], [4.896, 0.91, 8.589], [4.747, 5.562, 3.198], [3.062, 3.422, 10.393], [4.094, 8.202, 4.775], [0.944, 2.597, 6.584], [2.381, 3.2, 2.874]], "Ti": [[9.231, 6.737, 1.758], [4.718, 5.681, 8.499]], "Y": [[2.354, 10.128, 2.085], [3.248, 0.918, 5.258], [2.562, 5.208, 5.667], [6.516, 8.687, 7.394], [10.258, 4.059, 0.312]]}}, "run_times": ["melt and quench on the learned potential PET-MAD-S 1.6 (with VASP's single points, to correct its pressure), 6 runs (98 to 101 atoms): 6,809 to 7,382 s each on 4 vCPUs (AMD EPYC).", "r²SCAN+rVV10 relaxation in VASP, 6 runs (98 to 101 atoms): 504 to 2,562 s each on 16 vCPUs (AMD EPYC, Intel Xeon).", "r²SCAN response to a field in VASP, 4 runs (98 atoms): 1,586 to 3,509 s each on 16 vCPUs (AMD EPYC, Intel Xeon).", "r²SCAN+rVV10 force constants in VASP, 4 runs (98 atoms): 645 to 1,247 s each on 16 vCPUs (AMD EPYC).", "r²SCAN+rVV10 elastic constants in VASP, 6 runs (98 to 101 atoms): 1,203 to 1,482 s each on 16 vCPUs (AMD EPYC).", "HSE06 levels in VASP, 4 runs (98 atoms): 343 to 770 s each on 16 vCPUs (AMD EPYC).", "r²SCAN optical spectrum in VASP, 4 runs (98 atoms): 670 to 1,085 s each on 16 vCPUs (AMD EPYC, Intel Xeon)."]}